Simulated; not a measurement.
{"formula": "KPr(SeO4)2", "space_group": "P2_1/c", "property": "refractive index and optical absorption", "method": {"name": "r²SCAN by independent particles, moved to HSE06's gap, without excitons, local fields, phonons or spin–orbit coupling", "program": "our DFT code", "known_error": "We have no test with 4f electrons held in the core, and in our tests on 54 other crystals with direct gaps over 1.2 eV, it missed the refractive index measured below the gap by 3% on average."}, "notes": ["The 4f electrons of Pr are held in the core, so every transition from or to them is missing, and the real crystal can absorb light below these onsets.", "The remaining notes are on the crystal's structure and ground state.", "Pr is calculated as trivalent, with its 4f electrons held in the core, so their moment and levels are left out. Its PAW file is pslibrary's, regenerated with an added f projector that was set by agreement with VASP.", "Pr's filled 4f level can really lie above the anions' bands, and narrow the gap greatly.", "The gap in r²SCAN is usually too narrow, unless a real 4f level lies inside it."], "values": {"refractive_index_at_long_wavelengths": 1.73, "electronic_permittivity": 2.98, "refractive_index_at_589_nm": 1.75, "refractive_index_at_589_nm_by_polarisation": {"along b": 1.72, "at 33° from a": 1.74, "at 34° from c": 1.78}, "birefringence_at_long_wavelengths": 0.055, "birefringence_at_589_nm": 0.057, "abbe_number": 53, "onset_of_direct_absorption_at_1_per_μm_eV": 6.43, "onset_above_band_gap_eV": 0.56, "onset_of_direct_absorption_at_10_per_μm_eV": 6.87, "direct_absorption_at_589_nm_per_μm": 0, "efficiency_of_an_ideal_solar_cell_0.5_μm_thick_by_direct_absorption_percent": 0.0}, "structure": {"cell": {"a": 8.755, "b": 7.396, "c": 11.131, "beta": 91.66}, "sites": [["K", "4e", 0.066, 0.1439, 0.3414], ["Pr", "4e", 0.4421, 0.6662, 0.652], ["Se", "4e", 0.2162, 0.6581, 0.4102], ["Se", "4e", 0.3075, 0.1636, 0.6078], ["O", "4e", 0.0871, 0.5166, 0.3646], ["O", "4e", 0.1238, 0.1465, 0.6027], ["O", "4e", 0.1916, 0.7463, 0.0423], ["O", "4e", 0.2468, 0.6839, 0.8088], ["O", "4e", 0.3608, 0.1601, 0.1937], ["O", "4e", 0.3813, 0.5521, 0.443], ["O", "4e", 0.3749, 0.168, 0.4721], ["O", "4e", 0.3969, 0.5001, 0.1859]], "relaxed_in": "r²SCAN", "starting_structure": "a measured one from the Crystallography Open Database"}, "ground_state": {"method": "r²SCAN", "program": "our DFT code", "energy_above_hull_meV_per_atom": 0, "magnetic_order_without_4f_moments": "none"}, "notes_on_the_results": {"notes": ["Every transition is moved up by 1.31 eV, which makes the least direct gap 5.88 eV, as in HSE06. That is also its band gap.", "The transition across r²SCAN's least direct gap, at Γ, is forbidden or nearly so: its Kane energy 2|p|²/m is under 0.01 eV. The first transition at that point whose mean Kane energy is 1 eV or more lies 0.75 eV higher.", "Direct absorption that is under 1 per μm, but can still matter in a thick piece, begins at the least direct gap of 5.88 eV.", "Some polarisation reaches 1 per μm at 6.38 eV, and at 6.59 eV all of them do, a spread of 0.21 eV. The first polarisation lies at 27° from a and the last at 24° from c, 86° apart.", "Up to 13 eV, the mean ε₂, smoothed by 0.1 eV, has peaks of 3.5 at 8.7 eV and 4.0 at 12.0 eV.", "The onsets share the error of HSE06's gap. In our tests on crystals other than halides to which it gave 4 to 6 eV, HSE06 missed 14 measured band gaps by 0.4 eV on average, nearly always too narrow, and 28 edges of absorption by as much, either way."]}, "run_times": {"this_property": ["Our DFT code, HSE06 single point with band energies (48 atoms, 8 k-points, bands at 4 k-points): 3.7 min on 32 vCPUs (AMD EPYC).", "Our DFT code, r²SCAN single point with independent-particle optics (48 atoms, 24 k-points, 12-point k-mesh for the optics, 370 bands, k·p interpolation between the k-points): 69 s on 16 vCPUs (AMD EPYC).", "Our DFT code, r²SCAN single point with independent-particle optics (48 atoms, 24 k-points, 1 k-point for the optics, 113 empty bands): 43 s on 16 vCPUs (AMD EPYC).", "Together these used 2.5 vCPU-hours."]}}